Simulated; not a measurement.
{"formula": "BeTe", "space_group": "P6_3/mmc", "property": "orbital make-up of the electronic states", "method": {"name": "r²SCAN, with Löwdin's projections of the states", "program": "our DFT code", "known_error": "In our tests on 61 crystals, our DFT code and VASP agreed within 0.05 eV on a centre and 1 point on a share nine times in ten, but another choice of orbitals often changes a share by 10 to 60% of itself, and typically moves a centre by 0.1 eV, or by 0.3 for an early metal's d and 0.7 for a metal's p."}, "notes": ["Our DFT code projects the states on free atoms' orbitals, made orthogonal by Löwdin's method, and our own script averages over energy, so counts and shares are approximate.", "A shell's centre is the mean energy of the middle 80% of its filled states, over all its element's atoms, and its marks are the means around their 10% and 90% points. Its count includes its share of the bonds, so a formally empty shell has one too.", "Energies are from the Fermi level, and states are counted down to −17 eV. A shell may have gaps between its marks, so its centre is a mean and needn't be a level. Weight in a distant band can pull a mark far out, and the centre too.", "Densities of states are of both spins, and are converged to about 5%, except beside narrow peaks and in dips. Those at the Fermi level are averaged over about 0.1 eV, so beside a steep edge they take in its tail.", "These states are calculated without spin–orbit coupling, which would split Te 5p."], "structure": {"cell": {"a": 3.862, "c": 6.011}, "sites": [["Be", "2a", 0, 0, 0], ["Te", "2c", "1/3", "2/3", 0.25]], "relaxed_in": "r²SCAN", "starting_structure": "a calculated one from the Materials Cloud three-dimensional crystals database, as copied in the data set Massive Atomic Diversity"}, "values": {"filled_shells": {"Te 5s": {"electrons_per_atom": 1.6, "centre_eV": -11.35, "lower_mark_eV": -12.9, "upper_mark_eV": -5.8}, "Te 5p": {"electrons_per_atom": 4.1, "centre_eV": -3.24, "lower_mark_eV": -6.2, "upper_mark_eV": -0.8}}, "states_at_the_fermi_level_per_eV_per_atom": 0.11, "mean_states_per_eV_per_atom_in_ranges_from_the_fermi_level": {"−1.5 to 0 eV": 0.42, "−0.3 to 0 eV": 0.16, "0 to 0.3 eV": 0.085, "0 to 1.5 eV": 0.12}, "shares_at_the_fermi_level_percent": {"Te 5p": 59, "the rest": 41}, "states_at_the_fermi_level_per_eV_per_atom_of_its_element": {"Te 5s": 0.001, "Te 5p": 0.13}}, "ground_state": {"method": "r²SCAN", "program": "our DFT code", "energy_above_hull_meV_per_atom": 568, "magnetic_order": "none"}, "notes_on_the_results": {"notes": ["Within 1.5 eV of the Fermi level the density of states, per eV and atom and averaged over about 0.1 eV, is highest (0.53) at −1.10 eV. Within 1.5 eV of the Fermi level it is lowest (0.057) at +0.45 eV.", "The rest of the states lies in shells that aren't named, such as most elements' outer s, or in no orbital, as between the atoms. At the Fermi level it is so large that the named shells are a poor description.", "The remaining notes are on the crystal's structure and ground state.", "The crystal lies 568 meV per atom above another structure of this formula, one from the Materials Project in space group F-43m."]}, "run_times": {"this_property": ["Our DFT code, r²SCAN single point with density of states (4 atoms, 726 k-points, 4,400-point k-mesh for the density of states): 11 s on 4 vCPUs (AMD EPYC)."]}}